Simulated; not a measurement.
{"formula": "BaCdSb2", "space_group": "I4/mmm", "property": "Seebeck coefficient against doping and temperature", "of": {"carriers": "electrons"}, "method": {"name": "Boltzmann equation at a constant relaxation time, on r²SCAN's bands with spin–orbit coupling and without rVV10", "program": "The DFT code and BoltzTraP2 26.3.1", "known_error": "In our tests on six undoped semimetals at 300 K, it had the wrong sign in four, and missed the measured coefficients by 9 to 177 μV/K. In later tests with the DFT code on ScAs and WSi₂, whose bands overlap by over 1 eV, it had the right signs, and missed their small coefficients by up to 7 μV/K. In our tests on 18 doped crystals with gaps under 1 eV in r²SCAN, it missed 76 measured coefficients by 24 μV/K in the median, and nine in ten by under 100."}, "notes": ["BoltzTraP2 interpolated the bands from 569 k-points that symmetry leaves distinct, and misses further points near the edges by about 12 meV.", "Each mass is that of one parabolic band with as many electrons and the same conductivity or Seebeck coefficient. Those are of the electrons alone, and count the undoped crystal's own among them.", "While one sign of carrier conducts, the coefficient depends on how the relaxation time changes with energy, and not on its length. The second set of values has scattering in proportion to the density of states, which in doped crystals missed measurements by more, nearly always falling short, and sometimes had the wrong sign. Among undoped semimetals it had the measured sign in CoSi, NbP, NbAs, TaAs and ScAs, but on r²SCAN's bands not in Fe₂VAl.", "Doping only moves the Fermi level in the static crystal's bands, which is crude at 10²¹ per cm³. Phonon drag and polarons are left out, and whether the crystal can be so doped or so heated isn't calculated.", "The remaining notes are on the crystal's structure and ground state.", "A real form can lie above another if it is made at high pressure or temperature. DFT can also misrank two forms, as r²SCAN puts rutile above anatase, and hcp Co above bcc."], "caution": "Some of these results are doubtful; see the notes after them.", "values": {"net_doping_per_cm3": [1e+18, 1e+19, 1e+20, 1e+21], "seebeck_coefficient_microvolt_per_K": {"300 K": [0, -2, -21, -9], "600 K": [-29, -30, -44, -21], "900 K": [-41, -41, -48, -29]}, "seebeck_coefficient_with_scattering_by_density_of_states_microvolt_per_K": {"300 K": [-58, -59, -68, -16], "600 K": [-87, -87, -87, -28], "900 K": [-97, -97, -95, -35]}, "seebeck_coefficient_by_axis_microvolt_per_K": {"a": {"300 K": [-1, -3, -22, -9], "600 K": [-30, -31, -45, -21], "900 K": [-41, -42, -49, -29]}, "c": {"300 K": [113, 111, 78, -36], "600 K": [99, 98, 88, -60], "900 K": [73, 72, 66, -70]}}, "conductivity_over_relaxation_time_1e18_per_ohm_m_s": {"300 K": [91, 91, 94, 340], "600 K": [120, 120, 130, 320], "900 K": [160, 160, 170, 300]}, "conductivity_over_relaxation_time_by_axis_1e18_per_ohm_m_s": {"a": {"300 K": [140, 140, 140, 510], "600 K": [190, 190, 200, 480], "900 K": [240, 240, 250, 460]}, "c": {"300 K": [2.0, 2.0, 1.6, 2.6], "600 K": [2.8, 2.8, 2.5, 2.9], "900 K": [3.2, 3.2, 3.0, 3.4]}}, "undoped_seebeck_coefficient_microvolt_per_K": {"300 K": 0, "600 K": -29, "900 K": -41}, "undoped_seebeck_coefficient_with_scattering_by_density_of_states_microvolt_per_K": {"300 K": -58, "600 K": -87, "900 K": -97}, "undoped_seebeck_coefficient_by_axis_microvolt_per_K": {"a": {"300 K": -1, "600 K": -30, "900 K": -41}, "c": {"300 K": 113, "600 K": 99, "900 K": 73}}, "undoped_conductivity_over_relaxation_time_1e18_per_ohm_m_s": {"300 K": 91, "600 K": 120, "900 K": 160}, "undoped_conductivity_over_relaxation_time_by_axis_1e18_per_ohm_m_s": {"a": {"300 K": 140, "600 K": 190, "900 K": 240}, "c": {"300 K": 2.0, "600 K": 2.8, "900 K": 3.2}}, "undoped_carriers_of_each_sign_per_cm3": {"300 K": 1.1e+20, "600 K": 2e+20, "900 K": 2.9e+20}, "fermi_level_above_the_conduction_band_bottom_eV": {"300 K": [0.05, 0.06, 0.07, 0.33], "600 K": [0.07, 0.07, 0.09, 0.33], "900 K": [0.09, 0.09, 0.11, 0.34]}, "conductivity_mass_in_electron_masses": {"300 K": [0.079, 0.078, 0.076, 0.083], "600 K": [0.075, 0.074, 0.074, 0.088], "900 K": [0.077, 0.077, 0.077, 0.095]}, "seebeck_mass_in_electron_masses": {"300 K": [1.4, 1.4, 1.3, 0.3], "600 K": [1.1, 1.1, 1.1, 0.37], "900 K": [0.89, 0.88, 0.86, 0.39]}, "highest_power_factor_over_relaxation_time_1e10_W_per_m_K2_s": {"300 K": 49, "600 K": 79, "900 K": 73}, "doping_at_that_power_factor_per_cm3": {"300 K": 4e+20, "600 K": 5e+20, "900 K": 5e+20}, "seebeck_coefficient_at_that_power_factor_microvolt_per_K": {"300 K": -52, "600 K": -63, "900 K": -57}, "overlap_of_these_bands_eV": 0.1}, "structure": {"cell": {"a": 4.553, "c": 24.508}, "sites": [["Ba", "4e", 0, 0, 0.1122], ["Cd", "4d", 0, 0.5, 0.25], ["Sb", "4c", 0, 0.5, 0], ["Sb", "4e", 0, 0, 0.3251]], "relaxed_in": "r²SCAN+rVV10", "starting_structure": "a calculated one from the Materials Project"}, "ground_state": {"method": "r²SCAN+rVV10", "program": "dft", "energy_above_hull_meV_per_atom": 16, "magnetic_order": "none"}, "notes_on_the_results": {"notes": ["The undoped crystal's own electrons and holes change the coefficient by 10 μV/K or more up to 10²⁰ per cm³ at 300 K, up to 10²⁰ at 600 K and up to 10²⁰ at 900 K, and the second set's often at heavier doping and lower temperature too. Those values hang on the overlap, and on giving electrons and holes the same relaxation time. r²SCAN can close a real gap.", "The bands have an overlap of 0.10 eV, against an overlap of 0.26 eV without spin–orbit coupling. A narrow gap or an overlap can change much with the method, and these results with it.", "Within 0.3 eV of their bottom, the conduction bands have minima at a point near k = (0.51, 0.01, 0.12) (4 valleys), at a point near k = (0.29, 0.13, 0.01) (8 valleys, 0.15 eV higher) and at the zone-boundary point k = (0, 0, 1) (one valley, 0.28 eV higher). Here k is in the reciprocal axes of the conventional cell. Valleys with a barrier of under 15 meV between them count as one.", "If the real crystal has a gap, even HSE06 may leave it too narrow or closed, since the structure was relaxed without one, which can move the bonds that set it.", "The undoped values hang on the overlap, and the coefficient above all on the assumption that electrons and holes have the same relaxation time.", "The values without an axis are for grains of all orientations side by side. It can conduct under 5% as well along c as it does at best, so the coefficient there is of little use, and a few carriers of the other sign can set it.", "The highest power factor is sought among the dopings of 10¹⁷ to 10²¹ per cm³ that give the coefficient the carriers' own sign, and leave the Fermi level within 0.5 eV of the overlap. At 300, 600 and 900 K its coefficient is under 100 μV/K in size, so the carriers' own conduction of heat would leave a poor thermoelectric.", "The remaining notes are on the crystal's structure and ground state.", "The crystal lies 16 meV per atom above another structure of this formula, one from our own calculations in space group Imm2."]}, "run_times": {"this_property": ["r²SCAN single point, 3 runs (8 atoms): from 10 s (49 k-points) to 37 s (400 k-points) on 4 vCPUs (Intel Xeon), summing to 63 s.", "r²SCAN single point with band energies, 2 runs (8 atoms, 243 k-points): 11 s (bands at 87 k-points) and 16 s (bands at 292 k-points) on 16 vCPUs (Intel Xeon).", "r²SCAN single point with band energies, 2 runs (8 atoms, 243 k-points): 29 s (bands at 45 k-points) and 30 s (bands at 64 k-points) on 4 vCPUs (Intel Xeon).", "r²SCAN+SOC single point with band energies, 4 runs (8 atoms, 243 k-points): from 17 s (bands at 22 k-points) to 2.2 min (bands at 269 k-points) on 16 vCPUs (Intel Xeon), summing to 4.2 min.", "BoltzTraP2, band interpolation and Boltzmann transport (8 atoms, 7 bands, 569 irreducible k-points): 8 s on 4 vCPUs (AMD EPYC).", "BoltzTraP2, band interpolation and search for valleys (8 atoms, 7 bands, 569 irreducible k-points): 9 s on 4 vCPUs (AMD EPYC).", "Together these used 84 vCPU-minutes."]}}